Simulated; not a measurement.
{"formula": "Sr2Ir3PdGa4", "space_group": "P-4m2", "property": "Bader charges", "method": {"name": "r²SCAN, with Bader's analysis of the density", "program": "our DFT code", "known_error": "In our tests on over 100 crystals, our DFT code's and VASP's mean charges of an element differed by 0.01 e in the median, and by about 0.3 e at most, in perchlorates, where our DFT code's match a calculation with all the electrons."}, "notes": ["Sites are numbered by element in the order of the structure's list, and are given only where an element's atoms differ by 0.05 e or more.", "A Bader charge is not an oxidation state: in a salt it's usually smaller, and in an alloy it also counts how the atoms share the space.", "Our own script averages the atoms' charges, and gives any maximum of the density on a bond between two like atoms of a non-metal or metalloid to those atoms.", "Electrons between the atoms, as in an electride, count as an atom's unless the density has a maximum there.", "The values leave out spin–orbit coupling."], "structure": {"cell": {"a": 4.317, "c": 10.263}, "sites": [["Sr", "2g", 0, 0.5, 0.2476], ["Ir", "1a", 0, 0, 0], ["Ir", "2g", 0, 0.5, 0.6278], ["Pd", "1b", 0.5, 0.5, 0], ["Ga", "1c", 0.5, 0.5, 0.5], ["Ga", "1d", 0, 0, 0.5], ["Ga", "2g", 0, 0.5, 0.8733]], "relaxed_in": "r²SCAN", "starting_structure": "a calculated one from the Alexandria database"}, "values": {"mean_charges_e": {"Sr": 1.42, "Ir": -1.32, "Pd": -0.59, "Ga": 0.43}, "charges_of_unlike_sites_e": {"Ir1": -1.08, "Ir2": -1.43, "Ga1": 0.48, "Ga2": 0.5, "Ga3": 0.37}, "mean_basin_volumes_Å3": {"Sr": 17.4, "Ir": 26.0, "Pd": 20.2, "Ga": 14.6}}, "ground_state": {"method": "r²SCAN", "program": "our DFT code", "energy_above_hull_meV_per_atom": 23, "magnetic_order": "none"}, "run_times": {"this_property": ["Our DFT code, r²SCAN single point with Bader charges (10 atoms, 486 k-points): 49 s on 4 vCPUs (AMD EPYC)."]}}